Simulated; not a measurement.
{"formula": "RbP5", "space_group": "Pmc2_1", "property": "relaxed structure and formation energy", "method": {"name": "r²SCAN+rVV10", "program": "dft"}, "notes": ["A learned potential took the relaxation's first steps, and DFT finished it. No distortion of lower symmetry was looked for, except any that an order of spins or orbitals brings, so the crystal may be unstable against one.", "The hull is built from a list of measured and predicted phases of these elements, in the same method. Most of those were relaxed by a learned potential and then loosely by DFT, which in a few left the potential's cell as it was.", "A label such as Rb1 counts that element's sites, in the structure's order.", "The formation energy is relative to bcc Rb and black P (measured enthalpies usually start from red P or else from white P, which lies higher).", "The gap in r²SCAN+rVV10 is typically 20 to 30% too narrow, by our tests."], "caution": "Some of these results are doubtful; see the notes after them.", "structure": {"cell": {"a": 6.547, "b": 7.392, "c": 12.501}, "sites": [["Rb", "2a", 0, 0.0069, 0], ["Rb", "2b", 0.5, 0.1746, 0.1602], ["P", "2a", 0, 0.3518, 0.2105], ["P", "2a", 0, 0.3658, 0.6681], ["P", "2a", 0, 0.3924, 0.3803], ["P", "2b", 0.5, 0.2074, 0.5235], ["P", "2b", 0.5, 0.3728, 0.6688], ["P", "2b", 0.5, 0.3941, 0.392], ["P", "4c", 0.245, 0.4093, 0.9168], ["P", "4c", 0.249, 0.2433, 0.7638]], "relaxed_in": "r²SCAN+rVV10", "before_relaxation": {"source": "a calculated one from the Open Quantum Materials Database", "space_group": "Pmc2_1", "cell": {"a": 6.577, "b": 7.514, "c": 12.713}, "sites": [["Rb", "2a", 0, 0.0032, 0], ["Rb", "2b", 0.5, 0.1711, 0.1685], ["P", "2a", 0, 0.3516, 0.2139], ["P", "2a", 0, 0.3694, 0.6717], ["P", "2a", 0, 0.3919, 0.3817], ["P", "2b", 0.5, 0.2143, 0.5303], ["P", "2b", 0.5, 0.3804, 0.673], ["P", "2b", 0.5, 0.3933, 0.397], ["P", "4c", 0.2439, 0.411, 0.9182], ["P", "4c", 0.2499, 0.2495, 0.7665]]}}, "values": {"formation_energy_eV_per_atom": -0.308, "energy_above_hull_meV_per_atom": 0, "cohesive_energy_eV_per_atom": 3.4, "band_gap_eV": 1.54, "gap_is_direct": false, "least_direct_gap_eV": 1.56, "density_g_per_cm3": 2.64, "volume_Å3_per_atom": 25.21, "magnetic_order": "none", "dimensions_of_bonding": 3, "is_polar": true, "nearest_neighbours_Å": {"P–P": 2.14, "Rb–P": 3.3}, "neighbours": {"Rb1 and Rb2": "9 P at 3.30 to 3.88 Å [more P from 4.05 Å]", "P1 and P4": "2 P at 2.14 to 2.19 Å (96 to 106° apart) and 3 Rb at 3.30 to 3.66 Å", "P2, P3 and P6": "3 P at 2.14 to 2.24 Å and 1 Rb at 3.31 to 3.47 Å", "P5": "3 P (1 at 2.19 and 2 at 2.24 Å) and 1 Rb at 3.35 Å", "P7 and P8": "3 P at 2.22 to 2.27 Å and 2 Rb at 3.54 to 3.88 Å"}, "lowest_mixture_of_other_formulas": [{"formula": "RbP7", "space_group": "Pbcm", "share_of_atoms": 0.762, "formation_energy_eV_per_atom": -0.235, "structure_is_by_analogy": true}, {"formula": "Rb3P7", "space_group": "P4_1", "share_of_atoms": 0.238, "formation_energy_eV_per_atom": -0.508, "structure_is_by_analogy": true}], "energy_above_that_mixture_meV_per_atom": -7}, "notes_on_the_results": {"notes": ["Learned potentials relaxed some other structures of this formula and put them higher, and DFT didn't calculate them, so one may still be lower.", "No moments survive from a start with parallel spins.", "The band gap is indirect, from a point near k = (0, 0.5, 0.17) to the zone-boundary point k = (0.5, 0, 0). The least direct gap lies at the zone-boundary point k = (0.5, 0, 0). Here k is in the reciprocal axes of the conventional cell."], "on_the_method": {"known_error": "On compounds with a large volume per atom in our tests, it missed measured formation enthalpies by 0.06 eV per atom and volumes by 1.7% on average. Its competing phases and elements may have used any of our builds. Put on one zero, their energies agreed within 0.13 meV per atom in nine of ten, but about one magnetic run in fifty ended in another state."}}, "run_times": {"relaxation_and_ground_state": ["The learned potential PET-MAD, first guess at the structure, which DFT may not use (24 atoms): 16 s on 4 vCPUs (AMD EPYC).", "r²SCAN+rVV10 single point, 2 runs (24 atoms): 10 s (18 k-points, spin-polarised) and 12 s (64 k-points) on 16 vCPUs (AMD EPYC).", "r²SCAN+rVV10 relaxation (24 atoms, 18 k-points, 7 steps): 11 s on 16 vCPUs (AMD EPYC).", "r²SCAN+rVV10 single point with band energies, 3 runs (24 atoms, 18 k-points): from 9 s (bands at 7 k-points) to 19 s (bands at 48 k-points) on 16 vCPUs (AMD EPYC), summing to 39 s.", "Together these used 20 vCPU-minutes."]}}